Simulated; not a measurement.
{"formula": "HoCu4Cd", "space_group": "F-43m", "property": "Bader charges", "method": {"name": "r²SCAN, with Bader's analysis of the density", "program": "our DFT code", "known_error": "In our tests on ten compounds of lanthanides with 4f in the core, our DFT code's charge on the lanthanide was 0.03 to 0.08 e higher than VASP's, and no other element's differed by more."}, "notes": ["A Bader charge is not an oxidation state: in a salt it's usually smaller, and in an alloy it also counts how the atoms share the space.", "Our own script averages the atoms' charges, and gives any maximum of the density on a bond between two like atoms of a non-metal or metalloid to those atoms.", "Electrons between the atoms, as in an electride, count as an atom's unless the density has a maximum there.", "The remaining notes are on the crystal's structure and ground state.", "Ho is calculated as trivalent, with its 4f electrons held in the core, so their moment and levels are left out. Its PAW file is pslibrary's, regenerated with an added f projector that was set by agreement with VASP."], "values": {"mean_charges_e": {"Ho": 1.55, "Cu": -0.36, "Cd": -0.11}, "mean_basin_volumes_Å3": {"Ho": 15.2, "Cu": 14.1, "Cd": 18.8}}, "structure": {"cell": {"a": 7.122}, "sites": [["Ho", "4a", 0, 0, 0], ["Cu", "16e", 0.6242, 0.6242, 0.6242], ["Cd", "4c", 0.25, 0.25, 0.25]], "relaxed_in": "r²SCAN", "starting_structure": "a measured one from the Crystallography Open Database"}, "ground_state": {"method": "r²SCAN", "program": "our DFT code", "energy_above_hull_meV_per_atom": 0, "magnetic_order_without_4f_moments": "none"}, "run_times": {"this_property": ["Our DFT code, r²SCAN single point with Bader charges (6 atoms, 1,024 k-points): 16 s on 4 vCPUs (AMD EPYC)."]}}